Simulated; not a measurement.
{"formula": "MgB2", "space_group": "P6/mmm", "property": "the optical frequencies, with the atoms that move in each", "method": {"name": "lattice dynamics at Γ, starting from the crystal as relaxed in PBE+D3", "program": "our DFT code", "run_in": "PBE+D3", "as_run": ["Our DFT code calculated the vibrations at Γ by perturbation theory in PBE+D3, for the relaxed crystal."], "in_general": "The harmonic frequencies at the zone centre of the primitive cell are calculated in the ground state's own method and magnetic order, for a metal or an insulator. They leave out the longitudinal shift, anharmonicity and the rest of the zone, so they can't show that a crystal is stable. Against 15 or more crystals' measurements, r²SCAN's and HSE06's highest frequency was typically 2 or 3% off, more if soft. Our DFT code gives the force constants, or VASP the forces on displaced atoms, from which our own scripts take them. The scripts impose the crystal's symmetry and the acoustic sum rule, and find the modes."}, "notes": ["Our DFT code calculated the vibrations at Γ by perturbation theory in PBE+D3, for the relaxed crystal."], "structure": {"cell": {"a": 3.047, "c": 3.469}, "sites": [["Mg", "1a", 0, 0, 0], ["B", "2d", "1/3", "2/3", 0.5]], "relaxed_in": "PBE+D3", "starting_structure": "a measured one from the Crystallography Open Database"}, "values": {"lowest_optical_vibration_at_Γ_in_cm⁻¹": 352, "highest_vibration_at_Γ_without_the_longitudinal_shift_in_cm⁻¹": 700}, "notes_on_the_results": {"notes": ["Optical vibrations at Γ in cm⁻¹, each with the element that has the largest share of its kinetic energy: 352 (×2, 53% B), 427 (53% B), 623 (×2, 100% B), 700 (100% B).", "Each element's frequency in cm⁻¹, if one of its atoms moved in every primitive cell, all in step, with the other atoms held, as a root mean square over sites and directions: Mg 260 and B 499. That leaves out the forces between an atom and its own copies, the nearest 3.0 Å away, so an atom that moved alone could be far faster. The root mean square of all the frequencies at Γ, with the three acoustic ones as zero, is 434 cm⁻¹."]}, "run_times": {"this_calculation": ["Our DFT code, PBE+D3 DFPT Γ-point phonons with their ground state (3 atoms, 9,196 k-points): 46 s on 16 vCPUs (Intel Xeon)."]}}